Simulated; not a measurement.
{"formula": "Pd2RhTe2", "space_group": "Ibam", "property": "band gap", "method": {"name": "HSE06, without phonons or spin–orbit coupling, but for the values that name the coupling", "program": "dft", "known_error": "In our tests HSE06 closed several narrow gaps, of up to 0.3 eV, and an optical one of 0.75 eV. A zero can also be false where the real crystal has a lower symmetry."}, "notes": ["The calculation keeps the crystal's symmetry, so it could miss a gap that needs orbitals or charges to order, or atoms to pair."], "structure": {"cell": {"a": 6.431, "b": 10.956, "c": 5.534}, "sites": [["Pd", "8j", 0.138, 0.391, 0], ["Rh", "4a", 0, 0, 0.25], ["Te", "8j", 0.2338, 0.145, 0]], "relaxed_in": "r²SCAN", "starting_structure": "a calculated one from the Open Quantum Materials Database"}, "values": {"band_gap_eV": 0.0, "band_gap_with_spin_orbit_eV": 0.0}, "ground_state": {"method": "r²SCAN", "program": "dft", "energy_above_hull_meV_per_atom": 0, "band_gap_eV": 0.0, "band_gap_with_spin_orbit_eV": 0.0, "magnetic_order": "none"}, "notes_on_the_results": {"notes": ["When HSE06 is made self-consistent with spin–orbit coupling, there is still no gap."]}, "run_times": {"this_property": ["HSE06 single point with band energies (10 atoms, 75 k-points, bands at 11 k-points): 35 s on 16 vCPUs (AMD EPYC).", "HSE06 single point (10 atoms, 75 k-points): 19 s on 16 vCPUs (AMD EPYC).", "r²SCAN+SOC single point with band energies (10 atoms, 135 k-points, with a search for the band edges over many further k-points): 39 s on 16 vCPUs (AMD EPYC).", "HSE06+SOC single point with band energies (10 atoms, 75 k-points, bands at 3 k-points): 2.7 min on 32 vCPUs (AMD EPYC).", "Together these used 1.8 vCPU-hours."]}}